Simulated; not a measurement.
{"formula": "Fe4N", "space_group": "Pm-3m", "property": "relaxed structure and ground state", "method": {"name": "RPBE", "program": "dft", "in_general": "The crystal is relaxed with density functional theory in a plane-wave PAW code, using RPBE, a GGA functional, with spin. DFT starts from a learned potential's guess (PET-MAD or PET-OMat) where that lies near the starting structure, and from the starting structure too where the guess goes far. A few collinear magnetic orders are tried wherever a moment survives, and the relaxation keeps the starting symmetry unless such an order lowers it. All this is at 0 K, for perfectly ordered crystals, without zero-point energy, spin–orbit coupling, a Hubbard U or long-range dispersion forces.", "caveats": ["This is the accepted structure, with N in an octahedron of Fe. It has also been described in P-43m."]}, "values": {"volume_Å3_per_atom": 11.2, "density_g_per_cm3": 7.04, "formation_energy_eV_per_atom": 0.016, "band_gap_eV": 0.0, "magnetic_order": "ferromagnetic", "net_spin_moment_μB_per_formula_unit": 10.21, "largest_atomic_spin_moment_μB": 3.01}, "structure": {"cell": {"a": 3.826}, "sites": [["Fe", "1a", 0, 0, 0], ["Fe", "3c", 0, 0.5, 0.5], ["N", "1b", 0.5, 0.5, 0.5]], "relaxed_in": "RPBE", "starting_structure": "a calculated one from the Alexandria database", "before_relaxation": {"space_group": "Pm-3m", "cell": {"a": 3.793}, "sites": [["Fe", "1a", 0, 0, 0], ["Fe", "3c", 0, 0.5, 0.5], ["N", "1b", 0.5, 0.5, 0.5]]}}, "notes_on_the_results": {"notes": ["Relaxed Fe₄N: space group Pm-3m, 5 atoms in the primitive cell, 11.20 Å³ per atom, 7.04 g/cm³", "Neighbours: Fe1 has 12 Fe at 2.71 Å [cuboctahedron]. Fe2 has 2 N at 1.91 Å (180° apart) and 12 Fe at 2.71 Å. N has 6 Fe at 1.91 Å [NFe₆ octahedron].", "Formation energy: 0.016 eV per atom, from ferromagnetic bcc Fe (space group Im-3m) and N₂ molecules.", "Magnetism: ferromagnetic, with a net moment of 10.21 μB per formula unit (μ₀M = 2.125 T). The pairs that N bridges at over 140° are Fe–N–Fe at 3.83 Å (180°). The moments within atomic spheres, whose radii are about 0.4 of each atom's shortest bond and so grow with it, are Fe1 3.01, Fe2 2.26, N 0.05 μB.", "This is the lowest state found from 16 collinear starts. On the structure relaxed from parallel spins, rougher runs with fewer k-points give the states these energies in meV per Fe, by the share of pairs that are opposed: parallel, 0; 1/3 of Fe1–Fe2 at 2.71 Å, 2/3 of Fe2–Fe2 at 2.71 Å and 1/3 of bridged Fe2–Fe2 at 3.83 Å, +68; 1/4 of Fe1–Fe2 at 2.71 Å, 1/4 of Fe2–Fe2 at 2.71 Å and half of bridged Fe2–Fe2 at 3.83 Å, +80; half of Fe1–Fe2 at 2.71 Å, half of Fe2–Fe2 at 2.71 Å and all of bridged Fe2–Fe2 at 3.83 Å, +167. With each relaxed and with the full k-points, the best other state lies 36 meV per Fe higher. The best other state turns over less often than the simplest orders do, as with two layers up and two down, or unevenly, as with one spin in four. The lowest of those simplest orders lies at +183 meV per Fe with the full k-points. The list leaves out further states, from +81 up.", "Band gap (RPBE): none, so it is a metal. The density of states at the Fermi level, averaged over about 0.1 eV, is 0.75 per eV per atom. Its spin polarisation is 64%, in favour of the minority spin."]}, "run_times": {"this_calculation": ["The learned potential PET-OMat, first guess at the structure, which DFT may not use (5 atoms): 9 s on 4 vCPUs (AMD EPYC).", "RPBE single point, 23 runs: from 4 s (5 atoms, 9×9×9 k-mesh, light settings) to 21 s (10 atoms, 810 k-points, spin-polarised) on 4 vCPUs, summing to 3.2 min.", "RPBE relaxation, 4 runs (5 atoms, spin-polarised): from 10 s to 59 s (both of those: 686 k-points, 5 steps) on 4 vCPUs, summing to 2.3 min.", "RPBE relaxation, 2 runs (10 atoms, 384 k-points, spin-polarised): 14 s (7 steps) and 14 s (6 steps) on 16 vCPUs.", "RPBE single point, 3 runs (spin-polarised, light settings): from 3 s (5 atoms, 500 k-points) to 2.1 min (10 atoms, 432 k-points) on 4 vCPUs, summing to 4.1 min.", "RPBE single point with band energies (5 atoms, 1,458 k-points, bands at 140 k-points, spin-polarised): 8 s on 4 vCPUs (AMD EPYC).", "Together these used 47 vCPU-minutes."]}}